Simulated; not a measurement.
{"formula": "Sb2O3", "space_group": "Pccn", "property": "point defect", "of": {"defect": "N on O's site", "site": ["O", "8e", 0.152, 0.0592, 0.8567]}, "method": {"name": "r²SCAN supercell at one k-point, searched from several starting structures in PBEsol, relaxed in VASP, given its energies by single points in our DFT code, corrected for its size, and set against HSE06's band edges", "program": "VASP 6.6.1 for the supercells' structures, with our DFT code for their energies, our DFT code for the band edges and the permittivity, and pydefect 0.10.1 for the correction", "known_error": "Twenty-four acceptors' levels were 0.26 eV from measured ones on average, and mostly too deep, and localised holes were up to 0.8 eV too deep; formation energies were 0.5 eV off for Schottky and Frenkel pairs, nearly all in halides, and a like calculation of neutral oxygen vacancies was 0.8 eV off. All those tests but the oxygen vacancies' had VASP's energies for the supercells, and not our DFT code's. The cells weren't relaxed again in our DFT code, which would usually change the energies only slightly."}, "notes": ["N₂ and O₂ are taken as no richer than at 1000 K and 1 bar, and all else is at 0 K.", "The remaining notes are on the crystal's structure and ground state.", "The gap in r²SCAN is typically 20 to 30% too narrow, by our tests."], "caution": "Some of these results are doubtful; see the notes after them.", "values": {"host_band_gap_eV": 3.19, "stable_charges": [1, 0, -1], "transition_levels": [{"charges": "+1/0", "above_valence_band_eV": null, "below_conduction_band_eV": null}, {"charges": "0/-1", "above_valence_band_eV": null, "below_conduction_band_eV": null}], "formation_energy_with_fermi_level_at_valence_band_top_eV": {"+1": null, "0": 2.9, "-1": 3.6}, "formation_energy_with_fermi_level_in_mid_gap_eV": 2.0, "growth_for_these_energies": {"favours_the_defect": "most", "chemical_potentials_from_elements_at_0_K_eV": {"N": -1.03, "O": -2.34}, "in_equilibrium_with": ["N₂ gas at 1000 K and 1 bar", "elemental Sb"]}, "unpaired_electrons": {"+1": null, "0": 1, "-1": 0}}, "structure": {"cell": {"a": 5.029, "b": 12.519, "c": 5.438}, "sites": [["Sb", "8e", 0.0465, 0.1274, 0.1786], ["O", "4c", 0.25, 0.25, 0.5247], ["O", "8e", 0.152, 0.0592, 0.8567]], "relaxed_in": "r²SCAN", "starting_structure": "a measured one from the Crystallography Open Database"}, "ground_state": {"method": "r²SCAN", "program": "our DFT code", "energy_above_hull_meV_per_atom": 0, "magnetic_order": "none"}, "notes_on_the_results": {"notes": ["Charges from +1 to −1 were calculated, in a supercell of 80 atoms whose images lie 10.9 Å apart. There, at one mean-value k-point, away from Γ, VASP relaxed eleven defect structures with PBEsol, and then, with r²SCAN, the best at each charge that the defect held. A relaxation stops, often at its first step in the second functional, once it is predicted to gain under 4 meV more in the first or 8 meV in the second, and that gain is counted. One that runs out of steps may have up to 50 meV left. The size correction (after Kumagai and Oba) uses a static permittivity taken as 13 to over 200 by axis. In our DFT code's perturbation theory with r²SCAN a polar vibration is too near zero in frequency to fix the permittivity, and that vibration is taken as real and very soft. Of two sites it is on the one that is lowest at a charge of −1, by 0.18 eV in PBEsol. Its other charges were started only there, and on another site its levels may differ.", "Aligned by the mean electrostatic potential, HSE06's valence-band top lies 0.38 eV below r²SCAN's, and its conduction-band bottom 0.20 eV above r²SCAN's, whose gap is 2.61 eV with the supercell's settings. These values leave out spin–orbit coupling, which hardly changes the ground state's gap. Unless it is said below, a deep level stays put while those edges move, so its depth changes by that edge's shift.", "The formation energies and levels are from single points in our DFT code with r²SCAN, at the same k-point, on the structures that VASP relaxed: the perfect cell's and the defect's at charges of +1, 0 and −1, and also as the trapped hole distorts it. The elements' energies are our DFT code's too, as the chemical potentials are. The structures, the spins, the orbitals that decide which states count and the relaxation that follows a capture are VASP's. So are r²SCAN's own gap and band edges above.", "At the level (0/−1) the hole is localised on and around one Sb (one with 1 N and 3 O neighbours). Its energy is taken from the orbital that it empties, in the distorted cell with that orbital filled, since r²SCAN would spread it out, and moves with the valence-band top from r²SCAN to HSE06. In our tests holes that spread this far over their neighbours came out 0.2 to 0.3 eV too deep in a cell of the usual size.", "At a charge of −1, it has 3 Sb at 2.02 to 2.12 Å, where O had 2 Sb at 1.99 to 2.02 Å. At a charge of +1, it has 3 Sb at 1.97 to 2.20 Å, where O had 2 Sb at 1.99 to 2.02 Å, and one O atom has moved 1.1 Å off its site. At a charge of 0 the defect has the localised hole. 27% of its orbital is on one Sb, with 26% on one N and 16% on one O nearby. The Sb's 3 bonds to O, of 2.01 to 2.32 Å, shorten by between 0.04 and 0.25 Å, and its bond to N, of 2.12 Å, hardly changes.", "The following capture's numbers are only for information, and aren't settled, since the carrier is loosely trapped, and in GaN such a one's emission came out 0.8 eV too low. At a charge of 0 the defect can capture an electron from the conduction-band bottom, which frees 2.49 eV. The atoms then move, by 4.6 amu^½ Å in mass-weighted distance, and give 0.91 eV to phonons, so the emission peaks at 1.58 eV. Of that relaxation, 0.33 eV is the correction for the cell's size, mostly for the ions' polarisation beyond it. The motion and its forces are only those within the cell. By the forces that set off that motion, the phonons' mean energy is 53 meV, and so the Huang–Rhys factor is 17. That makes the band 0.52 eV wide at half its height in the cold, and 0.59 eV at 300 K. The two states' parabolas cross 0.69 eV up, which is the classical barrier to capture without light. Any error in HSE06's gap passes into these energies.", "The charge 0 came out stable by no more than this method's error, so it may not be stable at all. Only the nearest neighbours are listed, so longer bonds may be left out. HSE06 often makes so wide a gap too narrow, by a few tenths of an eV or, in the widest, by over 2 eV, so levels may lie further from one edge or both than is given, and one just inside the true gap may be missed. The edges' error also passes into the formation energies of charged states, and of those with a shallow or localised carrier.", "Another form of this crystal is 2 meV per atom lower, so this one may be unstable to a distortion that this supercell can't hold.", "With two or more holes, this defect may have a lower structure than the search found, since the atoms around it can then bond or move in more ways than were tried. So the values that this is likeliest to change aren't given, and the others are for the structures that were found.", "The remaining notes are on the crystal's structure and ground state.", "The crystal's relaxation moved far from the starting structure."]}, "run_times": {"this_property": ["Our DFT code, r²SCAN single point, 7 runs: from 8 s (20 atoms, 36 k-points) to 3.8 min (80 atoms, 1 k-point, spin-polarised) on 4 vCPUs, summing to 9.0 min.", "Our DFT code, HSE06 single point (20 atoms, 36 k-points): 53 s on 16 vCPUs (AMD EPYC).", "Our DFT code, r²SCAN single point with band energies, 2 runs (20 atoms, 64 k-points): 12 s (bands at 4 k-points) and 20 s (bands at 14 k-points) on 4 vCPUs.", "Our DFT code, r²SCAN DFPT Γ-point phonons, permittivity and Born charges with their ground state (20 atoms, 48 k-points, further k-points of its own for the field's response): 69 s on 16 vCPUs (AMD EPYC).", "Our DFT code, r²SCAN DFPT Γ-point phonons with their ground state (20 atoms, 160 k-points): 1.7 min on 16 vCPUs (AMD EPYC).", "pydefect, finite-size charge corrections, 19 runs: 3 to 5 s each on 4 vCPUs (AMD EPYC), summing to 78 s.", "Its runs, timed or not, include those on the perfect crystal, and any on an element, but not those behind its hull of competing phases."]}}